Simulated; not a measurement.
{"formula": "ZnMo2O7", "space_group": "P2_1", "property": "Raman spectrum", "method": {"name": "harmonic modes at Γ, from force constants, Born charges and Raman tensors by perturbation theory in r²SCAN, with Placzek's formula for a powder's areas at 532 nm and 300 K, off resonance", "program": "The DFT code, with our own scripts for the modes, their symmetries and their areas", "known_error": "In our tests on 40 insulators, half of 110 measured Raman lines were met within 1.4%, and nine in ten within 7%; the line of largest area was the one that is measured strongest in 8 of 10 crystals (whose spectra we took from memory), and no efficiency was set against a measured one."}, "notes": ["Strongest means of largest area. Widths aren't calculated, and a narrow line may stand taller.", "Only a few kinds of bond are examined in naming a mode's motion, so it may also stretch others.", "Stability away from Γ wasn't calculated.", "The remaining notes are on the crystal's structure and ground state.", "In a wide-gap oxide of Ti, V, Nb, Ta, Mo or W, the gap in r²SCAN is typically 0 to 15% below the measured edge of absorption, by our tests."], "caution": "The crystal's structure or ground state is in some doubt; see the notes after the results.", "values": {"lines_allowed_by_symmetry": 57, "strongest_line_cm-1": 953, "strongest_line_percent_of_area": 16, "strongest_line_efficiency_1e-9_per_cm_per_sr": 190, "total_efficiency_1e-9_per_cm_per_sr": 1200, "lines": [{"frequency_cm-1": 41, "symmetry": "B", "area_percent_of_strongest": null, "kinetic_energy_and_motion": "O 52%, Zn 40%"}, {"frequency_cm-1": 52, "symmetry": "A", "area_percent_of_strongest": 9, "kinetic_energy_and_motion": "Mo 48%, O 28%, Zn 24%; shifts Mo₂O₇ groups"}, {"frequency_cm-1": 70, "symmetry": "A", "area_percent_of_strongest": 4, "kinetic_energy_and_motion": "Zn 46%, Mo 29%, O 25%"}, {"frequency_cm-1": 71, "symmetry": "B", "area_percent_of_strongest": 18, "kinetic_energy_and_motion": "Mo 51%, O 43%; turns Mo₂O₇ groups"}, {"frequency_cm-1": 80, "symmetry": "B", "area_percent_of_strongest": 15, "kinetic_energy_and_motion": "Mo 41%, O 31%, Zn 29%"}, {"frequency_cm-1": 86, "symmetry": "A", "area_percent_of_strongest": 14, "kinetic_energy_and_motion": "Mo 50%, Zn 31%, O 19%"}, {"frequency_cm-1": 98, "symmetry": "A", "area_percent_of_strongest": 8, "kinetic_energy_and_motion": "Mo 41%, O 31%, Zn 28%"}, {"frequency_cm-1": 103, "symmetry": "B", "area_percent_of_strongest": 2, "kinetic_energy_and_motion": "Mo 59%, O 38%; shifts Mo₂O₇ groups"}, {"frequency_cm-1": 108, "symmetry": "A", "area_percent_of_strongest": 5, "kinetic_energy_and_motion": "O 79%"}, {"frequency_cm-1": 121, "symmetry": "A", "area_percent_of_strongest": 14, "kinetic_energy_and_motion": "O 50%, Mo 43%; turns Mo₂O₇ groups"}, {"frequency_cm-1": 126, "symmetry": "B", "area_percent_of_strongest": 4, "kinetic_energy_and_motion": "O 46%, Zn 30%, Mo 23%"}, {"frequency_cm-1": 143, "symmetry": "B", "area_percent_of_strongest": 1, "kinetic_energy_and_motion": "O 67%, Zn 22%; bends Mo₂O₇ groups"}, {"frequency_cm-1": 159, "symmetry": "A", "area_percent_of_strongest": 15, "kinetic_energy_and_motion": "O 48%, Zn 26%, Mo 26%"}, {"frequency_cm-1": 160, "symmetry": "B", "area_percent_of_strongest": 5, "kinetic_energy_and_motion": "O 68%, Zn 18%; bends Mo₂O₇ groups"}, {"frequency_cm-1": 172, "symmetry": "A", "area_percent_of_strongest": 11, "kinetic_energy_and_motion": "O 70%, Mo 20%; bends Mo₂O₇ groups"}, {"frequency_cm-1": 182, "symmetry": "A", "area_percent_of_strongest": 3, "kinetic_energy_and_motion": "O 77%, Mo 16%; bends Mo₂O₇ groups"}, {"frequency_cm-1": 188, "symmetry": "B", "area_percent_of_strongest": 10, "kinetic_energy_and_motion": "O 69%, Zn 16%, Mo 15%; bends Mo₂O₇ groups"}, {"frequency_cm-1": 194, "symmetry": "B", "area_percent_of_strongest": 2, "kinetic_energy_and_motion": "O 70%, Zn 16%; bends Mo₂O₇ groups"}, {"frequency_cm-1": 202, "symmetry": "A", "area_percent_of_strongest": 30, "kinetic_energy_and_motion": "O 66%, Mo 21%; bends Mo₂O₇ groups"}, {"frequency_cm-1": 207, "symmetry": "A", "area_percent_of_strongest": 12, "kinetic_energy_and_motion": "O 79%, Mo 16%; bends Mo₂O₇ groups"}, {"frequency_cm-1": 219, "symmetry": "A", "area_percent_of_strongest": 10, "kinetic_energy_and_motion": "O 82%; bends Mo₂O₇ groups"}, {"frequency_cm-1": 234, "symmetry": "B", "area_percent_of_strongest": 10, "kinetic_energy_and_motion": "O 78%, Zn 18%"}, {"frequency_cm-1": 240, "symmetry": "B", "area_percent_of_strongest": 9, "kinetic_energy_and_motion": "O 82%, Mo 16%; bends Mo₂O₇ groups"}, {"frequency_cm-1": 257, "symmetry": "A", "area_percent_of_strongest": 3, "kinetic_energy_and_motion": "O 72%, Zn 22%; bends Mo₂O₇ groups"}, {"frequency_cm-1": 257, "symmetry": "B", "area_percent_of_strongest": 1, "kinetic_energy_and_motion": "O 66%, Zn 22%"}, {"frequency_cm-1": 269, "symmetry": "A", "area_percent_of_strongest": 2, "kinetic_energy_and_motion": "O 86%; bends Mo₂O₇ groups"}, {"frequency_cm-1": 277, "symmetry": "A", "area_percent_of_strongest": 4, "kinetic_energy_and_motion": "O 95%; bends Mo₂O₇ groups"}, {"frequency_cm-1": 277, "symmetry": "B", "area_percent_of_strongest": "<1", "kinetic_energy_and_motion": "O 85%; bends Mo₂O₇ groups"}, {"frequency_cm-1": 291, "symmetry": "B", "area_percent_of_strongest": 15, "kinetic_energy_and_motion": "O 79%; bends Mo₂O₇ groups"}, {"frequency_cm-1": 304, "symmetry": "A", "area_percent_of_strongest": 8, "kinetic_energy_and_motion": "O 88%; bends Mo₂O₇ groups"}, {"frequency_cm-1": 306, "symmetry": "B", "area_percent_of_strongest": 5, "kinetic_energy_and_motion": "O 88%; bends Mo₂O₇ groups"}, {"frequency_cm-1": 340, "symmetry": "A", "area_percent_of_strongest": 16, "kinetic_energy_and_motion": "O 89%; bends Mo₂O₇ groups"}, {"frequency_cm-1": 343, "symmetry": "B", "area_percent_of_strongest": 3, "kinetic_energy_and_motion": "O 87%; bends Mo₂O₇ groups"}, {"frequency_cm-1": 348, "symmetry": "A", "area_percent_of_strongest": 4, "kinetic_energy_and_motion": "O 70%, Mo 26%; bends Mo₂O₇ groups"}, {"frequency_cm-1": 370, "symmetry": "B", "area_percent_of_strongest": 9, "kinetic_energy_and_motion": "O 64%, Mo 35%"}, {"frequency_cm-1": 396, "symmetry": "B", "area_percent_of_strongest": 5, "kinetic_energy_and_motion": "O 88%; bends Mo₂O₇ groups"}, {"frequency_cm-1": 398, "symmetry": "A", "area_percent_of_strongest": 12, "kinetic_energy_and_motion": "O 86%; bends Mo₂O₇ groups"}, {"frequency_cm-1": 422, "symmetry": "A", "area_percent_of_strongest": 6, "kinetic_energy_and_motion": "O 70%, Mo 25%; bends Mo₂O₇ groups"}, {"frequency_cm-1": 424, "symmetry": "B", "area_percent_of_strongest": 7, "kinetic_energy_and_motion": "O 72%, Mo 21%; bends Mo₂O₇ groups"}, {"frequency_cm-1": 432, "symmetry": "B", "area_percent_of_strongest": 17, "kinetic_energy_and_motion": "O 81%; bends Mo₂O₇ groups"}, {"frequency_cm-1": 433, "symmetry": "A", "area_percent_of_strongest": 15, "kinetic_energy_and_motion": "O 83%; bends Mo₂O₇ groups"}, {"frequency_cm-1": 481, "symmetry": "B", "area_percent_of_strongest": 3, "kinetic_energy_and_motion": "O 80%; bends Mo₂O₇ groups"}, {"frequency_cm-1": 481, "symmetry": "A", "area_percent_of_strongest": 3, "kinetic_energy_and_motion": "O 76%, Zn 15%; bends Mo₂O₇ groups"}, {"frequency_cm-1": 743, "symmetry": "A", "area_percent_of_strongest": 14, "kinetic_energy_and_motion": "O 84%, Mo 16%; stretches Mo–O antisymmetrically"}, {"frequency_cm-1": 779, "symmetry": "B", "area_percent_of_strongest": "<1", "kinetic_energy_and_motion": "O 84%, Mo 16%; stretches Mo–O antisymmetrically"}, {"frequency_cm-1": 814, "symmetry": "A", "area_percent_of_strongest": 14, "kinetic_energy_and_motion": "O 82%, Mo 18%; stretches Mo–O antisymmetrically"}, {"frequency_cm-1": 821, "symmetry": "B", "area_percent_of_strongest": 8, "kinetic_energy_and_motion": "O 81%, Mo 19%; stretches Mo–O antisymmetrically"}, {"frequency_cm-1": 837, "symmetry": "A", "area_percent_of_strongest": 4, "kinetic_energy_and_motion": "O 80%, Mo 20%; stretches Mo–O antisymmetrically"}, {"frequency_cm-1": 872, "symmetry": "A", "area_percent_of_strongest": 6, "kinetic_energy_and_motion": "O 83%, Mo 17%; stretches Mo–O antisymmetrically"}, {"frequency_cm-1": 874, "symmetry": "B", "area_percent_of_strongest": 4, "kinetic_energy_and_motion": "O 82%, Mo 18%; stretches Mo–O antisymmetrically"}, {"frequency_cm-1": 890, "symmetry": "B", "area_percent_of_strongest": 10, "kinetic_energy_and_motion": "O 86%; stretches Mo–O antisymmetrically"}, {"frequency_cm-1": 914, "symmetry": "B", "area_percent_of_strongest": 11, "kinetic_energy_and_motion": "O 87%; stretches Mo–O antisymmetrically"}, {"frequency_cm-1": 923, "symmetry": "A", "area_percent_of_strongest": 49, "kinetic_energy_and_motion": "O 87%; stretches Mo–O"}, {"frequency_cm-1": 953, "symmetry": "A", "area_percent_of_strongest": 100, "kinetic_energy_and_motion": "O 94%; stretches Mo–O"}, {"frequency_cm-1": 958, "symmetry": "B", "area_percent_of_strongest": 23, "kinetic_energy_and_motion": "O 95%; stretches Mo–O"}, {"frequency_cm-1": 999, "symmetry": "A", "area_percent_of_strongest": 36, "kinetic_energy_and_motion": "O 92%; stretches Mo–O"}, {"frequency_cm-1": 1003, "symmetry": "B", "area_percent_of_strongest": 4, "kinetic_energy_and_motion": "O 90%; stretches Mo–O"}], "optical_modes_by_where_symmetry_allows_them": {"Raman and infrared": "29A + 28B"}, "mean_electronic_permittivity": 3.56}, "structure": {"cell": {"a": 5.778, "b": 6.859, "c": 8.021, "beta": 109.59}, "sites": [["Zn", "2a", -0.1157, 0, 0.1164], ["Mo", "2a", 0.0175, 0.5234, 0.289], ["Mo", "2a", 0.5367, 0.4662, 0.714], ["O", "2a", 0.02, 0.4342, 0.0816], ["O", "2a", 0.1997, 0.0982, 0.2811], ["O", "2a", 0.1888, 0.8834, 0.6582], ["O", "2a", 0.1098, 0.2589, 0.7372], ["O", "2a", 0.304, 0.491, 0.4921], ["O", "2a", 0.3637, 0.7299, 0.2418], ["O", "2a", 0.4374, 0.5592, 0.8848]], "relaxed_in": "r²SCAN", "starting_structure": "a calculated one from the Materials Project"}, "ground_state": {"method": "r²SCAN", "program": "dft", "energy_above_hull_meV_per_atom": 70, "magnetic_order": "none"}, "notes_on_the_results": {"notes": ["Its lines under 50 cm⁻¹ aren't counted among the strongest, in the shares or in the efficiencies. They lie close to the laser's own line, and their areas go nearly as the inverse square of an unsure frequency. As calculated, and in percent of the strongest line above 50 cm⁻¹, the area is 22 at 41 cm⁻¹.", "In the vibration at 953 cm⁻¹, with the largest move of an atom taken as 0.1 Å, the first-order changes of length include −0.05 to +0.11 Å for Mo–O (1.69 to 1.91 Å long, and changing most at 1.72) and −0.03 to −0.01 Å for Zn–O (1.90 to 2.02 Å long, and changing most at 1.90).", "For the three strongest lines above 50 cm⁻¹, the sites with at least 15% of the kinetic energy are: O6 (44%) in the A line at 953 cm⁻¹; O1 (41%) and O4 (24%) in the A line at 923 cm⁻¹; O3 (58%) in the A line at 999 cm⁻¹. An element's sites are numbered in the structure's order.", "Polar modes are given at their transverse frequencies, with only the Raman area that is scattered within about 15 cm⁻¹ of those. Their longitudinal and oblique waves scatter at other frequencies, up to 1011 cm⁻¹, and are left out of the lines, the total and the shares.", "The remaining notes are on the crystal's structure and ground state.", "The crystal's relaxation moved far from the starting structure."]}, "run_times": {"this_property": ["r²SCAN DFPT Γ-point phonons, permittivity and Born charges with their ground state (20 atoms, 36 k-points, further k-points of its own for the field's response): 76 s on 16 vCPUs (AMD EPYC).", "r²SCAN DFPT Raman tensors and χ⁽²⁾ with their ground state (20 atoms, 18 k-points, 36-point k-mesh for the density and further k-points of its own for the field's response): 93 s on 16 vCPUs (Intel Xeon).", "Together these used 45 vCPU-minutes."]}}